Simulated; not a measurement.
{"formula": "KI2Br6", "space_group": "C2/c", "property": "plasma frequency and Fermi velocity", "method": {"name": "r²SCAN+rVV10", "program": "The DFT code and BoltzTraP2 26.3.1", "known_error": "In our tests on 28 metals, its plasma frequencies missed the measured ones by 13% in the median and were mostly too high, most of all in the magnets Fe and FeSn, at 1.7 and 2.6 times the measured."}, "notes": ["BoltzTraP2 interpolated the bands from 710 irreducible k-points. The sums over the Fermi surface are at 300 K, without spin–orbit coupling. The plasma frequency is Drude's, unscreened. All electrons are taken to have one mean free path λ, which isn't calculated. Correlations that make electrons heavier are left out."], "caution": "Some of these results are doubtful; see the notes after them.", "structure": {"cell": {"a": 11.568, "b": 14.893, "c": 8.057, "beta": 107.62}, "sites": [["K", "4e", 0, 0.2077, 0.25], ["I", "8f", 0.1565, 0.5668, 0.1553], ["Br", "8f", -0.1136, 0.3899, 0.399], ["Br", "8f", 0.1059, -0.0226, 0.5996], ["Br", "8f", 0.3274, 0.2431, 0.3122]], "relaxed_in": "r²SCAN+rVV10", "starting_structure": "a calculated one from the Alexandria database"}, "values": {"plasma_frequency_eV": 2.25, "rms_fermi_velocity_1e5_m_per_s": 5.1, "resistivity_times_mean_free_path_1e-16_ohm_m2": 52.1, "lowest_plasma_frequency_eV": 0.09, "highest_plasma_frequency_eV": 3.79, "resistivity_times_mean_free_path_along_best_axis_1e-16_ohm_m2": 18.6, "resistivity_times_mean_free_path_along_worst_axis_1e-16_ohm_m2": null}, "ground_state": {"method": "r²SCAN+rVV10", "program": "dft", "energy_above_hull_meV_per_atom": 70, "magnetic_order": "none"}, "notes_on_the_results": {"notes": ["The plasma frequency is 3.79 eV along [101], 0.93 along b and 0.09 at 21° from [10−1], with a root mean square of 2.25. On their own k-mesh, these sums have 0.27 states per eV and atom at the Fermi level.", "The resistivity times λ is 18.6 × 10⁻¹⁶ Ω m² along [101], 260 along b and 28000 at 21° from [10−1], with a harmonic mean of 52.1. A product of over 999 isn't given as a value, since it is only rough, and the k-mesh's noise can make it far too low.", "A plasma frequency under 0.2 eV may be mostly the k-mesh's noise.", "Its free electrons move almost only along one direction. Such a metal often opens a gap by a Peierls distortion, which needs a larger cell or less symmetry than the relaxation allows.", "The remaining notes are on the crystal's structure and ground state.", "The crystal's relaxation moved far from the starting structure.", "In our runs, under 1% of the halogen-rich crystals that began from a measured structure were metals without moments. So the real crystal may distort, split its valences or take moments, and have a gap, though HSE06 seldom opened one in such a metal's own structure."]}, "run_times": {"this_property": ["r²SCAN+rVV10 single point with band energies, 7 runs (18 atoms, 80 k-points): from 14 s (bands at 97 k-points) to 90 s (bands at 320 k-points) on 16 vCPUs, summing to 4.9 min.", "BoltzTraP2, band interpolation and Boltzmann transport, 4 runs (18 atoms, 4 bands): from 2 s (248 irreducible k-points) to 6 s (710 irreducible k-points) on 4 vCPUs (AMD EPYC), summing to 14 s.", "Together these used 79 vCPU-minutes."]}}